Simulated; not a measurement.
{"formula": "CaTa4O11", "space_group": "P6_322", "property": "barrier to an ion's migration", "of": {"ion": "Ca", "charge": 2, "mechanism": "vacancy", "path": "the easiest"}, "method": {"name": "HSE06 in a supercell, on paths from nudged elastic bands in the learned potential PET-MAD", "program": "The DFT code, with UPET 0.3.1 and ASE 3.30 for the paths", "known_error": "In our tests on 21 barriers of charged defects in insulators, nearly all of them vacancies, HSE06 missed the measured one by 0.16 eV on average and was too low in 17, where r²SCAN missed by 0.13 eV."}, "notes": ["The barrier is the least energy, above the lowest form of one isolated vacancy, at which the hops that were found join into an endless path. The energy to make the vacancy, its binding to other defects, and zero-point motion are left out.", "The supercell has 96 atoms and repeats every 10.8 Å, with the crystal's lattice held. The vacancy is made by removing Ca²⁺, against a uniform background charge, so no polaron goes with it. The lattice is r²SCAN's, and HSE06's own could give another barrier. The potential has no notion of charge, so its own energies may be those of another charge.", "The potential's own values and the size corrections come from structures that the learned potential PET-MAD relaxed and DFT didn't. The potential was trained on r²SCAN, and has no notion of charge.", "Each energy has its own size correction, for the strain between the defect and its periodic copies, which the potential finds in a cell of 288 atoms. By a sum over point charges, the charge's interaction with its copies makes the barrier too high by about 1.2 eV divided by the static permittivity, which wasn't calculated.", "HSE06 samples the supercell's whole zone with one special k-point.", "Fixed settings of the search for hops, unless a run says otherwise: BFGS relaxes the defect's forms to 0.015 eV/Å or for 150 steps, whichever comes first. A band starts with 5 to 9 images between its ends, and has springs of 1 eV/Å² and the improved tangent. FIRE moves it to 0.3 eV/Å or for 25 steps, and then, with its top image climbing and looser limits for the others, to 0.04 eV/Å or for 80 steps. A band that passes a resting place is split there. A top image that hasn't settled is then moved on its own, by BFGS. A hop is given up if its ends relax to other places, if over 0.12 eV/Å is left on its top image, or if an atom jumps over 2.2 Å between images. In a larger cell BFGS relaxes each form and saddle to 0.01 eV/Å or for 110 steps, with a saddle kept from moving along its band. Any band still running 120 minutes into the search is stopped, and so is any relaxation at 180 minutes.", "Fixed settings of DFT's correction of a hop: it takes up to 10 quasi-Newton steps, which start from the potential's force constants and move no atom over 0.2 Å. They end once the next is predicted to change the energy by under 0.02 eV, or 0.06 after the last that is allowed, and that change is added. A saddle whose first forces reach 0.15 eV/Å (rms) is also tested by a step off it, if any step is left. HSE06 takes its own such steps after the semilocal functional's, from that one's geometry and force constants wherever it has settled the cell.", "The values leave out spin–orbit coupling.", "The remaining notes are on the crystal's structure and ground state.", "In a wide-gap oxide of Ti, V, Nb, Ta, Mo or W, the gap in r²SCAN is typically 0 to 15% below the measured edge of absorption, by our tests.", "With spin–orbit coupling a gap in r²SCAN is usually too narrow, so it needn't be nearer the real one than the gap without."], "caution": "Some of these results are doubtful; see the notes after them.", "values": {"barrier_eV": 1.9, "path_crosses_the_crystal": "in the ab plane", "hops_calculated_in_DFT": [{"between": "two Ca sites", "length_Å": 6.22, "direction": "along a", "saddle_above_the_lowest_form_eV": 1.9}], "neighbours_of_the_moving_ion": {"at_the_limiting_saddle": "4 O at 2.17 to 2.46 Å, 2 more O at 2.56 to 2.81 Å and 4 Ta at 3.07 to 3.57 Å", "nearest_other_atom_there": "O at 3.27 Å", "nearest_O_there_had_they_not_moved": "2.02 to 2.64 Å", "nearest_O_when_it_is_on_its_lattice_site": "8 at 2.46 to 2.65 Å"}, "size_correction_in_the_barrier_eV": 0.04, "by_the_learned_potential_alone": {"barrier_eV": 2.0, "energies_along_the_limiting_hop_without_size_correction_eV": [0.0, 0.32, 1.36, 1.96, 1.78, 1.57, 1.71, 1.86, 1.96, 1.0, 0.0], "limiting_hop_bows_by_Å": 1.7}}, "structure": {"cell": {"a": 6.222, "c": 12.287}, "sites": [["Ca", "2c", "1/3", "2/3", 0.25], ["Ta", "2d", "1/3", "2/3", 0.75], ["Ta", "6g", 0.6414, 0, 0], ["O", "4f", "1/3", "2/3", 0.034], ["O", "6g", 0.2457, 0, 0], ["O", "12i", 0.0545, 0.4343, 0.6557]], "relaxed_in": "r²SCAN", "starting_structure": "a measured one from the Crystallography Open Database"}, "ground_state": {"method": "r²SCAN", "program": "dft", "energy_above_hull_meV_per_atom": 0, "magnetic_order": "none"}, "notes_on_the_results": {"notes": ["In the potential, and before any correction for the cell's size, the limiting hop has a resting place on the way, 0.39 eV below the saddle.", "For comparison, r²SCAN by the DFT code puts the limiting saddle 1.95 eV above the same form of the vacancy, with the same correction for the cell's size, where HSE06 has 1.90.", "On the vacancy as r²SCAN had relaxed it, HSE06 found forces of 0.07 eV/Å (rms), so small that the gain from relaxing was only estimated. On the saddle as r²SCAN had relaxed it, HSE06 found forces of 0.08 eV/Å (rms), and took 1 step, which moved atoms by up to 0.06 Å.", "In the supercell the potential has 1.96 eV for the saddle that limits its own easiest path, and on the same structures, with no atom moved, a second potential, PET-OMat, has 1.83 eV.", "The search follows a limited number of forms and hops, and can miss a lower path. Of 2 candidate hops, 1 was followed to a saddle."]}, "run_times": {"this_property": ["HSE06 single point, 4 runs: from 6 s (32 atoms, 4 k-points) to 63 s (95 atoms, 1 k-point, charged cell) on 16 vCPUs (AMD EPYC), summing to 2.8 min.", "r²SCAN single point, 5 runs: from 7 s (32 atoms, 4 k-points) to 36 s (95 atoms, 1 k-point, charged cell) on 4 vCPUs (AMD EPYC), summing to 2.2 min.", "The learned potential PET-MAD, relaxations and nudged elastic bands for a vacancy's hops (95 atoms, at least 1 path, minima and saddles relaxed again with 287 atoms): 6.1 min on 16 vCPUs (Intel Xeon).", "The learned potential PET-MAD, finite-difference Hessian to precondition DFT's steps, 2 runs (95 atoms): 79 s each on 4 vCPUs (AMD EPYC).", "Together these used 2.7 vCPU-hours."]}}